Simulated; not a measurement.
{"formula": "Zr2TaRu3", "space_group": "Cmmm", "property": "plasma frequency and Fermi velocity", "method": {"name": "r²SCAN", "program": "The DFT code and BoltzTraP2 26.3.1", "known_error": "In our tests on 28 metals, its plasma frequencies missed the measured ones by 13% in the median and were mostly too high, most of all in the magnets Fe and FeSn, at 1.7 and 2.6 times the measured."}, "notes": ["BoltzTraP2 interpolated the bands from 2268 irreducible k-points. The sums over the Fermi surface are at 300 K, without spin–orbit coupling. The plasma frequency is Drude's, unscreened. All electrons are taken to have one mean free path λ, which isn't calculated. Correlations that make electrons heavier are left out."], "values": {"plasma_frequency_eV": 4.77, "rms_fermi_velocity_1e5_m_per_s": 5.31, "resistivity_times_mean_free_path_1e-16_ohm_m2": 12.6, "lowest_plasma_frequency_eV": 4.27, "highest_plasma_frequency_eV": 5.03, "resistivity_times_mean_free_path_along_best_axis_1e-16_ohm_m2": 11.3, "resistivity_times_mean_free_path_along_worst_axis_1e-16_ohm_m2": 15.4}, "structure": {"cell": {"a": 4.566, "b": 13.666, "c": 3.212}, "sites": [["Zr", "4i", 0, 0.3348, 0], ["Ta", "2a", 0, 0, 0], ["Ru", "2c", 0.5, 0, 0.5], ["Ru", "4j", 0, 0.161, 0.5]], "relaxed_in": "r²SCAN", "starting_structure": "a calculated one from the Alexandria database"}, "ground_state": {"method": "r²SCAN", "program": "dft", "energy_above_hull_meV_per_atom": 30, "magnetic_order": "none"}, "notes_on_the_results": {"notes": ["The plasma frequency is 5.03 eV along c, 4.97 along a and 4.27 along b, with a root mean square of 4.77. On their own k-mesh, these sums have 0.52 states per eV and atom at the Fermi level.", "The resistivity times λ is 11.3 × 10⁻¹⁶ Ω m² along a, 11.7 along c and 15.4 along b, with a harmonic mean of 12.6."]}, "run_times": {"this_property": ["r²SCAN single point with band energies (6 atoms, 432 k-points, bands at 140 k-points): 13 s on 4 vCPUs (AMD EPYC).", "r²SCAN single point with band energies, 7 runs (6 atoms, 432 k-points): from 7 s (bands at 342 k-points) to 12 s (bands at 860 k-points) on 16 vCPUs (AMD EPYC), summing to 63 s.", "BoltzTraP2, band interpolation and Boltzmann transport, 4 runs (6 atoms, 8 bands): from 8 s (140 irreducible k-points) to 31 s (2,268 irreducible k-points) on 4 vCPUs (Intel Xeon), summing to 63 s.", "Together these used 22 vCPU-minutes."]}}